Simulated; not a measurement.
{"fragment": "Rh(C2H4)F5", "formula": "RhC2H4F5", "face": "Rh(111)", "about": "Part of a network of reactions for the thermal atomic layer deposition of Rh on itself. The slab was cut from the crystal at rev-vdW-DF2's lattice (a = 3.811 Å), and is 6.6 Å thick, with its lowest 50% of atoms held. In rev-vdW-DF2's tests of this slab with Cl, CO and an adatom, a finer k-mesh than the energies' moved an energy of adsorption by up to 0.01 eV (0.6%), a wider cell (where the site was the same) by 0.04 eV (2.1%), and more held layers by 0.06 eV (3.0%), where the percentages are of those energies' mean size. The clean slab has no moment in rev-vdW-DF2, but r²SCAN+rVV10 has a magnetic state that is 3 meV an atom lower, which isn't used.", "method": "Plane-wave PAW DFT. rev-vdW-DF2 made the structures and vibrations, from starts that learned potentials proposed, and r²SCAN+rVV10, optB88-vdW and RPBE are single points on those structures. optB88-vdW is close kin to rev-vdW-DF2, so their agreement shows little, and RPBE has no dispersion, so it binds large fragments too weakly. A star marks what is adsorbed. Each fragment is alone in its cell on a clean face, where a film that grows is crowded and rough. Energies are electronic, with no zero-point energy unless they say so. The slab is Rh64, with its lowest 32 atoms held, in a cell of 1.01 nm² by 25 Å, with a dipole correction. Its k-mesh is 2×2 shifted for structures and 3×3 shifted for energies, which are extrapolated from a Gaussian smearing of 0.2 eV. Each energy had a search for lower electronic states. rev-vdW-DF2's also tested for a magnet, and the other methods have spin only where it found one. Free molecules and solids were relaxed in rev-vdW-DF2 too, in cells and meshes of their own, and each method has one cutoff for them and the slab. Atoms count as bonded within 1.22 times the sum of their covalent radii plus 0.1 Å, and hollows of different stacking aren't told apart. Wavenumbers are with the slab held still, so by the reduced mass the stretch of a bond to one of its atoms is too low, by up to about half where that atom is much the lighter.", "search": "The learned potential PET-MAD relaxed 112 starts, which were made by docking it at random sites. It then tried 96 changes to the lowest. Another learned potential relaxed 144 more starts. DFT relaxed 4 of the proposed structures.", "known_errors": ["Against 9 binding energies of H, O and small molecules on Ru, Rh and Ir, derived from measurements, the mean absolute error was 0.33 eV (29% of the mean size) in rev-vdW-DF2, 0.49 (43%) in r²SCAN+rVV10, 0.33 (29%) in optB88-vdW and 0.29 (25%) in RPBE. In rev-vdW-DF2, all of them were too strong. RPBE's error is mostly that of NH₃ and two alkanes, which it binds too weakly or not at all. In rev-vdW-DF2, 7 differences between them of over 0.2 eV (0.61 on average) were 25% off, and 100% had the right sign. So rev-vdW-DF2 missed our pass mark (0.2 eV and 25%, with differences under 50% off and 85% right in sign). Trends between faces are barely tested. No measured case had a halogen, a precursor or a large ligand, or was on Mo or a compound.", "In all 26 whole reactions that were checked against tabulated enthalpies (of metal halides, carbonyls and RuO₄), all four methods put the way from the gaseous precursor to the film too far uphill, by a mean 1.6 to 1.9 eV a molecule (47% to 57% of the mean size). Their spread doesn't show this error, and how it's shared among the steps is unknown.", "A random 75 early fragments were searched again, about three times as hard and from another seed. In rev-vdW-DF2 that found a state over 0.1 eV lower (3% of a mean formation energy) in 6 of them, by at most 0.8 eV. The larger ones among them had had about 50 to 65 starts on PET-MAD, where later ones have 112."], "first_starts_that_became_something_else_on_PET-MAD": {"Rh(C2H4)F4* + F*": 16, "RhF5* + C2H4*": 8, "Rh(C2H4)F3* + 2 F*": 5, "Rh(CH2CH)F5* + H*": 1}, "formation_energy_eV": {"reaction": "Rh(solid) + 2 CH4(g) + 5 HF(g) → Rh(C2H4)F5* + 4.5 H2(g)", "rev-vdW-DF2": 3.45, "r²SCAN+rVV10": 2.84, "optB88-vdW": 2.87, "RPBE": 4.99, "range": "2.15 eV, 61% of their mean size (0.61 eV without RPBE)", "signs": "agree"}, "in_rev-vdW-DF2": {"bonded": "F to 1 Rh (×3)", "bonds_to_the_slab_Å": {"F8–Rh(s)": [2.04], "F9–Rh(s)": [2.09], "F10–Rh(s)": [2.08]}, "own_bonds_Å": {"Rh1–C2": 2.14, "Rh1–C5": 2.15, "C2–C5": 1.39, "Rh1–F8": 2.07, "Rh1–F9": 2.05, "Rh1–F10": 2.03, "Rh1–F11": 1.9, "Rh1–F12": 1.91}, "bader_charge_e": -1.13, "bader_charges_e": {"Rh1": 1.52, "C2": -0.02, "C5": -0.04, "F8": -0.6, "F9": -0.61, "F10": -0.61, "F11": -0.55, "F12": -0.54}, "work_function_eV": {"clean": 5.43, "with_it": 6.18}, "d_band_centre_of_the_bonded_atoms_when_clean_eV": -1.77, "largest_move_of_a_slab_atom_Å": 0.05, "wavenumbers_cm-1": "37 37 42 83 92 95 114 169 181 203 214 219 250 301 323 331 384 411 430 436 465 573 587 697 813 943 1004 1014 1189 1262 1418 1510 3034 3060 3126 3157", "structure_Å": "Rh1 0.00 0.00 3.31; C2 0.59 1.26 4.93; H3 1.64 1.50 4.76; H4 0.36 0.68 5.82; C5 -0.42 1.89 4.22; H6 -1.46 1.82 4.54; H7 -0.19 2.65 3.47; F8 -0.11 -1.65 2.07; F9 -1.49 0.77 2.13; F10 1.39 0.88 2.11; F11 -1.33 -0.78 4.43; F12 1.41 -0.99 4.14; Rh(s) -0.01 -1.57 0.03; Rh(s) -1.38 0.80 0.04; Rh(s) 1.35 0.80 0.04"}, "doubts": ["Some of these results are doubtful; see the notes after them."], "notes_on_the_results": {"doubts": ["In DFT 2 of its 4 starts didn't stay whole, and the lowest of those became Rh(C2H4)F4* + F*, so this minimum may be a high and short-lived one, whose energy is no guide to how strongly the face binds it."]}, "run_times": ["a search for a fragment's poses with the learned potential PET-MAD (76 atoms): 548 s on 16 vCPUs (AMD EPYC).", "relaxations with a learned potential, and not DFT (76 atoms): 15 s on one shared H100.", "rev-vdW-DF2 relaxation of a slab, 5 runs (64 to 76 atoms): 27 to 508 s each on 16 vCPUs (AMD EPYC, Intel Xeon).", "rev-vdW-DF2 single point on a slab, with a search for lower electronic states, 3 runs (64 to 76 atoms): 18 to 706 s each on 16 vCPUs (AMD EPYC, Intel Xeon).", "r²SCAN+rVV10 single point on a slab, with a search for lower electronic states, 2 runs (64 to 76 atoms): 101 to 193 s each on 16 vCPUs (AMD EPYC).", "optB88-vdW single point on a slab, with a search for lower electronic states, 2 runs (64 to 76 atoms): 40 to 47 s each on 16 vCPUs (AMD EPYC).", "RPBE single point on a slab, with a search for lower electronic states, 2 runs (64 to 76 atoms): 29 to 51 s each on 16 vCPUs (AMD EPYC).", "rev-vdW-DF2 force constants of an adsorbate by finite differences in the DFT code, 2 runs (76 atoms): 788 to 1,418 s each on 16 vCPUs (Intel Xeon)."]}